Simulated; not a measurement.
{"formula": "BaSr3Sn2", "space_group": "Pmc2_1", "property": "Seebeck coefficient against doping and temperature", "of": {"carriers": "holes"}, "method": {"name": "Boltzmann equation at a constant relaxation time, on r²SCAN's bands with spin–orbit coupling", "program": "The DFT code and BoltzTraP2 26.3.1", "known_error": "In our tests on 18 doped crystals with gaps under 1 eV in r²SCAN, it missed 76 measured coefficients by 24 μV/K in the median, and nine in ten by under 100. Our checks add no k-points between the lines that a note describes, so a value can occasionally be off by several times what they show, above all where many bands cross near an edge, as in a supercell."}, "notes": ["The undoped values hang on the gap, and the coefficient above all on the assumption that electrons and holes have the same relaxation time. At 300 K they hold only for a perfect crystal, since a real one's defects can outnumber so few carriers.", "Each mass is that of one parabolic band with as many holes and the same conductivity or Seebeck coefficient. Those are of the holes alone, and count the undoped crystal's own among them.", "While one sign of carrier conducts, the coefficient depends on how the relaxation time changes with energy, and not on its length. The second set of values has scattering in proportion to the density of states, which in doped crystals missed measurements by more, nearly always falling short, and sometimes had the wrong sign.", "The highest power factor is sought among the dopings of 10¹⁷ to 10²¹ per cm³ that give the coefficient the carriers' own sign, and leave the Fermi level within 0.5 eV of the gap.", "Doping only moves the Fermi level in the static crystal's bands, which is crude at 10²¹ per cm³. Phonon drag and polarons are left out, and whether the crystal can be so doped or so heated isn't calculated."], "caution": "Some of these results are doubtful; see the notes after them.", "values": {"net_doping_per_cm3": [1e+18, 1e+19, 1e+20, 1e+21], "seebeck_coefficient_microvolt_per_K": {"300 K": [484, 291, 130, 29], "600 K": [142, 391, 216, 71], "900 K": [-170, 50, 266, 111]}, "seebeck_coefficient_with_scattering_by_density_of_states_microvolt_per_K": {"300 K": [399, 208, 59, -31], "600 K": [-302, 253, 133, -12], "900 K": [-253, -236, 127, 23]}, "seebeck_coefficient_by_axis_microvolt_per_K": {"a": {"300 K": [472, 280, 119, 24], "600 K": [110, 378, 204, 63], "900 K": [-179, 26, 255, 104]}, "b": {"300 K": [null, null, null, 132], "600 K": [null, null, 288, 188], "900 K": [-309, -161, 344, 211]}, "c": {"300 K": [516, 322, 153, 22], "600 K": [330, 414, 227, 60], "900 K": [-55, 186, 273, 98]}}, "conductivity_over_relaxation_time_1e18_per_ohm_m_s": {"300 K": [0.053, 0.51, 4.1, 18], "600 K": [0.065, 0.32, 2.8, 15], "900 K": [0.51, 0.44, 1.8, 11]}, "conductivity_over_relaxation_time_by_axis_1e18_per_ohm_m_s": {"a": {"300 K": [0.11, 1.1, 8.1, 31], "600 K": [0.13, 0.61, 5.2, 25], "900 K": [1.0, 0.84, 3.3, 19]}, "b": {"300 K": [null, null, null, 2.6], "600 K": [0.015, null, 0.33, 3.1], "900 K": [0.2, 0.13, 0.32, 3.0]}, "c": {"300 K": [0.042, 0.42, 4.0, 21], "600 K": [0.05, 0.31, 2.9, 16], "900 K": [0.32, 0.35, 1.9, 12]}}, "undoped_seebeck_coefficient_microvolt_per_K": {"300 K": -303, "600 K": -214, "900 K": -189}, "undoped_seebeck_coefficient_with_scattering_by_density_of_states_microvolt_per_K": {"300 K": -682, "600 K": -371, "900 K": -251}, "undoped_seebeck_coefficient_by_axis_microvolt_per_K": {"a": {"300 K": -314, "600 K": -232, "900 K": -196}, "b": {"300 K": -677, "600 K": -411, "900 K": -317}, "c": {"300 K": null, "600 K": null, "900 K": -85}}, "undoped_conductivity_over_relaxation_time_1e18_per_ohm_m_s": {"300 K": 0.0004, "600 K": 0.074, "900 K": 0.53}, "undoped_conductivity_over_relaxation_time_by_axis_1e18_per_ohm_m_s": {"a": {"300 K": 0.00085, "600 K": 0.15, "900 K": 1.1}, "b": {"300 K": 0.00012, "600 K": 0.026, "900 K": 0.22}, "c": {"300 K": 0.00022, "600 K": 0.043, "900 K": 0.33}}, "undoped_carriers_of_each_sign_per_cm3": {"300 K": 2200000000000000.0, "600 K": 5.5e+17, "900 K": 5.9e+18}, "fermi_level_below_the_valence_band_top_eV": {"300 K": [-0.08, -0.02, 0.06, 0.21], "600 K": [-0.23, -0.12, 0.01, 0.18], "900 K": [-0.29, -0.24, -0.07, 0.14]}, "conductivity_mass_in_electron_masses": {"300 K": [0.53, 0.55, 0.68, 1.5], "600 K": [0.88, 0.89, 1.0, 1.9], "900 K": [1.5, 1.5, 1.6, 2.5]}, "seebeck_mass_in_electron_masses": {"300 K": [0.93, 0.95, 1.1, 0.95], "600 K": [1.1, 1.1, 1.2, 1.2], "900 K": [1.3, 1.3, 1.3, 1.4]}, "highest_power_factor_over_relaxation_time_1e10_W_per_m_K2_s": {"300 K": 7.0, "600 K": 14, "900 K": 18}, "doping_at_that_power_factor_per_cm3": {"300 K": 9e+19, "600 K": 2e+20, "900 K": 4e+20}, "seebeck_coefficient_at_that_power_factor_microvolt_per_K": {"300 K": 139, "600 K": 168, "900 K": 177}, "gap_of_these_bands_eV": 0.43}, "structure": {"cell": {"a": 5.43, "b": 10.134, "c": 8.721}, "sites": [["Ba", "2a", 0, 0.07, 0], ["Sr", "2a", 0, 0.3279, 0.3704], ["Sr", "2b", 0.5, 0.178, 0.6709], ["Sr", "2b", 0.5, 0.4281, 0.0436], ["Sn", "2a", 0, 0.358, 0.7614], ["Sn", "2b", 0.5, 0.147, 0.2781]], "relaxed_in": "r²SCAN", "starting_structure": "a calculated one from the Alexandria database"}, "ground_state": {"method": "r²SCAN", "program": "dft", "energy_above_hull_meV_per_atom": 4, "magnetic_order": "none"}, "notes_on_the_results": {"notes": ["The undoped crystal's own electrons and holes change the coefficient by 10 μV/K or more up to 10¹⁹ per cm³ at 600 K and up to 10²⁰ at 900 K, and the second set's often at heavier doping and lower temperature too. Those values, of which some even have their sign reversed, hang on the gap, and on giving electrons and holes the same relaxation time. r²SCAN usually makes a gap too narrow.", "The bands have a gap of 0.43 eV, against a gap of 0.45 eV without spin–orbit coupling.", "Within 0.3 eV of their top, the valence bands have maxima at Γ (one valley), at Γ (one valley, 0.08 eV lower), at the zone-boundary point k = (0.5, 0, 0) (one valley, in one spin–orbit branch, 0.28 eV lower), at the zone-boundary point k = (0, 0, 0.5) (one valley, in one spin–orbit branch, 0.29 eV lower) and further off at other points. Here k is in the reciprocal axes of the conventional cell. Valleys with a barrier of under 15 meV between them count as one. Where the coupling parts the spins, a valley that is named for a point may lie beside it. Where two bands cross, the interpolation can make the crossing look like a valley.", "The sums count the calculated bands' states within 1.2 eV of the band edges, with BoltzTraP2's limit on the Fermi function's argument (fd._FD_XMAX) set to 60. For the second set, our script finds the mean squared velocity at each energy in bins of 0.005 meV, on up to eight randomly shifted k-meshes.", "BoltzTraP2 interpolated the bands from 337 k-points that symmetry leaves distinct, and misses further points near the edges by about 4 meV. The crystal's lattice planes lie up to 10.1 Å apart, so each k-point near a band edge was put on a line of 12 across the zone, at right angles to those planes. As a check, the sums were repeated with lines of half as many, and with a Fourier series that is smoother from one line to the next, each time with other random shifts. That changes the given tables of Seebeck coefficients and conductivities by 5% or less, with a coefficient's size taken as at least 86 μV/K and at most 500. Any that it changes by over 5%, or doesn't give, is null, as is an axis's coefficient wherever its conductivity is. So is any mass or power factor that rests on one, or itself changes by over 10%, or whose best doping isn't settled.", "The values without an axis are for grains of all orientations side by side. It can conduct under 5% as well along b as it does at best, so the coefficient there is of little use, and a few carriers of the other sign can set it.", "The remaining notes are on the crystal's structure and ground state.", "In r²SCAN, a gap as narrow as this crystal's is often half the real one, or less."]}, "run_times": {"this_property": ["r²SCAN+SOC single point with band energies, 4 runs (12 atoms, 54 k-points): from 30 s (bands at 16 k-points) to 91 s (bands at 54 k-points) on 16 vCPUs (AMD EPYC), summing to 3.4 min.", "r²SCAN+SOC single point with band energies (12 atoms, 54 k-points, bands at 250 k-points): 12 min on 16 vCPUs (Intel Xeon).", "BoltzTraP2, band interpolation and Boltzmann transport, 3 runs (12 atoms, 34 bands): from 22 s (337 irreducible k-points) to 40 s (211 irreducible k-points) on 4 vCPUs (AMD EPYC), summing to 1.7 min.", "BoltzTraP2, band interpolation and search for valleys (12 atoms, 34 bands, 93 irreducible k-points): 7 s on 4 vCPUs (AMD EPYC).", "Together these used 4.2 vCPU-hours."]}}